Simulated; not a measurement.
{"formula": "Rb5Np2Cl12", "space_group": "P-1", "property": "relaxed structure and formation energy", "method": {"name": "r²SCAN+U (U = 1 eV on Np)", "program": "dft", "known_error": "On 18 oxides and halides of Np and Pu in our tests, each left out of the fit of its elements' energies, it missed measured formation enthalpies by 0.04 eV per atom on average, but, partly against estimated enthalpies, it put some halides 0.05 to 0.27 too low."}, "notes": ["A learned potential took the relaxation's first steps, and DFT finished it. No distortion of lower symmetry was looked for, except any that an order of spins or orbitals brings, so the crystal may be unstable against one.", "The values with spin–orbit coupling rest on a further run, with no atom moved and the spins started along c. All the others leave it out.", "The hull is built from a list of measured and predicted phases of these elements, in the same method. Most of those were relaxed by a learned potential and then loosely by DFT, which in a few left the potential's cell as it was.", "The energies of the metals with a U, and of O₂, F₂ and Cl₂, each have a shift that is fitted to measured formation enthalpies.", "In our tests on halides, partly against estimated enthalpies, the method favoured trivalent Np too much, by up to 0.25 eV per atom, which bears on the energy above the hull.", "A label such as Rb1 counts that element's sites, in the structure's order.", "The formation energy is relative to bcc Rb, Np's fitted energy and Cl₂'s fitted energy.", "Our list of phases has no other structure of this formula, so none was compared.", "The moments on neptunium are the spins alone, without the orbital moment, which opposes the spin and is usually as large or larger. The real moments on neptunium, and their order, may be quite different, or they may vanish.", "Neptunium has no stable isotope, so this crystal is radioactive.", "The formation energy isn't corrected for spin–orbit coupling.", "r²SCAN+U can choose the wrong magnetic order, or give one to a crystal that really has none."], "caution": "Some of these results are doubtful; see the notes after them.", "structure": {"cell": {"a": 8.151, "b": 8.843, "c": 9.996, "alpha": 63.9, "beta": 86.47, "gamma": 74.85}, "sites": [["Rb", "1a", 0, 0, 0], ["Rb", "2i", 0.0214, 0.7182, 0.5653], ["Rb", "2i", 0.4959, 0.502, 0.7531], ["Np", "2i", 0.4924, 0.007, 0.2439], ["Cl", "2i", 0.2508, 0.3006, 0.1937], ["Cl", "2i", 0.2562, 0.8229, 0.2817], ["Cl", "2i", 0.3051, 0.3313, 0.5687], ["Cl", "2i", 0.3162, 0.7682, 0.9111], ["Cl", "2i", 0.3301, 0.9339, 0.5466], ["Cl", "2i", 0.3356, 0.1576, 0.9348]], "relaxed_in": "r²SCAN+U (U = 1 eV on Np)", "before_relaxation": {"source": "a calculated one from the Alexandria database", "space_group": "C2/m", "cell": {"a": 16.199, "b": 10, "c": 8.136, "beta": 101.22}, "sites": [["Rb", "2a", 0, 0, 0], ["Rb", "4i", 0.246, 0, 0.4934], ["Rb", "4i", 0.3666, 0, 0.9906], ["Np", "4h", 0, 0.2486, 0.5], ["Cl", "4i", 0.0733, 0, 0.654], ["Cl", "4i", 0.4658, 0, 0.6676], ["Cl", "8j", 0.1029, 0.2033, 0.2743], ["Cl", "8j", 0.1499, 0.2988, 0.711]]}}, "values": {"formation_energy_eV_per_atom": -2.235, "energy_above_hull_meV_per_atom": 66, "band_gap_eV": 0.0, "states_at_fermi_level_per_eV_per_atom": 0.45, "unenhanced_sommerfeld_coefficient_mJ_per_K2_per_mol_of_atoms": 1.05, "density_g_per_cm3": 3.53, "volume_Å3_per_atom": 32.81, "magnetic_order": "ferromagnetic", "kind_of_order_is_decided_in_this_method": false, "net_moment_μB_per_formula_unit": 7.0, "band_gap_with_spin_orbit_eV": 0.0, "states_at_fermi_level_with_spin_orbit_per_eV_per_atom": 0.49, "dimensions_of_bonding": 3, "is_polar": false, "nearest_neighbours_Å": {"Np–Cl": 2.68, "Rb–Cl": 3.14}, "neighbours": {"Rb1": "6 Cl (2 at 3.14, 2 at 3.19 and 2 at 3.29 Å)", "Rb2": "6 Cl at 3.15 to 3.58 Å", "Rb3": "8 Cl at 3.20 to 3.48 Å", "Np": "8 Cl at 2.68 to 3.09 Å", "Cl1": "1 Np at 2.68 Å and 2 Rb at 3.15 and 3.23 Å", "Cl2 and Cl4": "1 Np at 2.72 to 2.74 Å and 3 Rb at 3.14 to 3.37 Å", "Cl3": "1 Np at 2.84 Å and 4 Rb at 3.26 to 3.58 Å", "Cl5": "2 Np at 2.91 and 3.09 Å and 3 Rb (1 at 3.37, 1 at 3.42 and 1 at 3.48 Å)", "Cl6": "2 Np at 2.86 and 2.99 Å (115° apart) and 2 Rb at 3.29 and 3.35 Å"}, "lowest_mixture_of_other_formulas": [{"formula": "Rb2NpCl6", "space_group": "P2_1/c", "share_of_atoms": 0.474, "formation_energy_eV_per_atom": -2.239, "structure_is_from": "Alexandria"}, {"formula": "Rb2NpCl5", "space_group": "Pnma", "share_of_atoms": 0.421, "formation_energy_eV_per_atom": -2.394, "structure_is_by_analogy": true}, {"formula": "RbCl", "space_group": "Fm-3m", "share_of_atoms": 0.105, "formation_energy_eV_per_atom": -2.213, "structure_is_from": "the Materials Project"}], "energy_above_that_mixture_meV_per_atom": 66}, "notes_on_the_results": {"notes": ["The states at the Fermi level are averaged over about 0.1 eV. Its bands overlap so little that this average may be what gives it most of them, so they and the Sommerfeld coefficient are only rough.", "The crystal's relaxation moved far from the starting structure.", "The crystal's relaxation began in space group C2/m with 19 atoms in the primitive cell, and didn't keep that symmetry.", "Through its 8 Cl, Np shares edges with 2 Np. That count leaves out Rb.", "The magnetic order is undecided, since the lowest states are too close to rank with confidence.", "Occupations of the f shells' natural orbitals, out of 1 for each spin, with U = 1 eV on Np: Np, majority 1.00 × 3, 0.57, 0.07, 0.05, 0.03 and minority 0.06, 0.04, 0.03 × 2, 0.02 × 2, 0.01. These 5f orbitals are found without spin–orbit coupling, which would mix them, so the real states are combinations of them.", "The electrons with a U may settle in several states, and this is the lowest that a search found in this cell. The orbitals with a U have less symmetry than the starting structure, and the atoms were free to follow. An order of f orbitals can distort a crystal far more here than it really does.", "Any gap is under 0.05 eV, as the valence and conduction bands touch or nearly do.", "The crystal comes out as a metal with its U, which suits insulators: a U favours moments, and an order of charges or orbitals that would open a gap can be missed."]}, "run_times": {"relaxation_and_ground_state": ["The learned potential PET-OMat, first guess at the structure, which DFT may not use (19 atoms): 11 s on 4 vCPUs (AMD EPYC).", "r²SCAN+U single point, 2 runs (19 atoms, 18 k-points, spin-polarised): 46 to 52 s each on 4 vCPUs (AMD EPYC).", "r²SCAN+U single point, 36 runs (spin-polarised): from 17 s (19 atoms, 32 k-points, light settings) to 20 min (19 atoms, 180 k-points) on 16 vCPUs, summing to 65 min.", "r²SCAN+U single point (38 atoms, 90 k-points, spin-polarised): 2.5 min on 32 vCPUs (AMD EPYC).", "r²SCAN+U search for the lowest filling of the orbitals, 3 runs (19 atoms, spin-polarised, light settings): from 43 s (8 k-points) to 3.9 min (6 k-points) on 4 vCPUs (AMD EPYC), summing to 7.1 min.", "r²SCAN+U relaxation, 3 runs (19 atoms, spin-polarised): from 3.0 min (80 k-points, 2 steps) to 13 min (72 k-points, 16 steps) on 16 vCPUs, summing to 25 min.", "r²SCAN+U single point with band energies, 2 runs (19 atoms, 180 k-points, spin-polarised): 4.8 min (bands at 86 k-points) and 8.5 min (bands at 204 k-points) on 16 vCPUs (Intel Xeon).", "r²SCAN+U single point with density of states (19 atoms, 36 k-points, 288-point k-mesh for the density of states, spin-polarised): 2.0 min on 16 vCPUs (Intel Xeon).", "r²SCAN+U+SOC single point with density of states (19 atoms, 36 k-points, 288-point k-mesh for the density of states): 7.3 min on 32 vCPUs (AMD EPYC).", "Together these used 34 vCPU-hours."]}}